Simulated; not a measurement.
{"series": "added S, on bare Ir(100)", "what_changes": "the coverage", "about": "These values are gathered from the members' own records, and the series may have further members that aren't given here. A pair of members is compared in the methods that have both. The methods disagree on it if two put it in opposite orders, each by more than any stated margin, and it's otherwise too close to tell if one is within that margin. Signs are counted likewise. A percentage is null where the mean size is within the margin. Agreement between methods doesn't show that they're right.", "quantities": [{"quantity": "the mean energy of 1/2 S₂(g) → S(surface), in eV", "methods_and_checks": ["r²SCAN+rVV10, on the lowest structures that a search on learned potentials and DFT's relaxations found. A mean or a change counts from the starting surface. RPBE and rev-vdW-DF2 are single points on the r²SCAN+rVV10 structures and lattice, and of those only rev-vdW-DF2 has dispersion. The cell keeps the untreated lattice, so a modified layer can be strained. Energies have no zero-point, thermal or spin–orbit terms, and none is a barrier. Against measurements, r²SCAN+rVV10 overbound atoms on metals by a mean 12% of their bonds (28% for halogens), where RPBE erred by 5%, and its shifts of levels were off by 38%. Both missed our marks."], "members": [{"member": "0.9 per nm², or 1/16 for each (1×1) cell of the unreconstructed face", "note": "The added atoms lie on the surface, and break none of its back bonds.", "r²SCAN+rVV10": -3.82, "RPBE": -3.01, "rev-vdW-DF2": -3.54}, {"member": "3.4 per nm², or 1/4 for each (1×1) cell of the unreconstructed face", "note": "The added atoms lie on the surface, and break none of its back bonds.", "r²SCAN+rVV10": -3.85, "RPBE": -3.03, "rev-vdW-DF2": -3.56}, {"member": "6.8 per nm², or 1/2 for each (1×1) cell of the unreconstructed face", "note": "The added atoms lie on the surface, and break none of its back bonds.", "r²SCAN+rVV10": -3.59, "RPBE": -2.78, "rev-vdW-DF2": -3.32}, {"member": "10.2 per nm², or 3/4 for each (1×1) cell of the unreconstructed face", "note": "The added atoms lie on the surface, and break none of its back bonds.", "r²SCAN+rVV10": -2.62, "RPBE": -1.85, "rev-vdW-DF2": -2.44}, {"member": "13.6 per nm², or 1 for each (1×1) cell of the unreconstructed face", "note": "Back bonds broken in the cell: 30. Added atoms that lie beneath a neighbour: 4. Atoms other than H, N, O, S and halogens that lie over 1.2 Å from the starting places that they best match: 7 Ir (up to 3.1 Å; 4 lifted by over 1.5 Å, and at most 2.6). New bonds among the surface's own atoms: 4 Ir–Ir.", "r²SCAN+rVV10": -2.06, "RPBE": -1.36, "rev-vdW-DF2": -1.92}], "agreement": {"margin": 0.03, "all methods": {"on_each_member's_sign": {"agree": 5, "disagree": 0}, "on_each_pair's_order": {"agree": 9, "disagree": 0, "too_close_to_tell": 1}}, "RPBE against r²SCAN+rVV10": {"on_each_member's_sign": {"agree": 5, "disagree": 0}, "on_each_pair's_order": {"agree": 9, "disagree": 0, "too_close_to_tell": 1}, "mean_difference": 0.782, "mean_absolute_difference_as_percent_of_the_mean_size": 24.5, "mean_absolute_difference_in_changes_between_members_as_percent_of_their_mean_size": 5.9}, "rev-vdW-DF2 against r²SCAN+rVV10": {"on_each_member's_sign": {"agree": 5, "disagree": 0}, "on_each_pair's_order": {"agree": 9, "disagree": 0, "too_close_to_tell": 1}, "mean_difference": 0.232, "mean_absolute_difference_as_percent_of_the_mean_size": 7.3, "mean_absolute_difference_in_changes_between_members_as_percent_of_their_mean_size": 8.4}}}, {"quantity": "the change of the work function, in eV", "methods_and_checks": [{"for": ["0.9 per nm², or 1/16 for each (1×1) cell of the unreconstructed face", "3.4 per nm², or 1/4 for each (1×1) cell of the unreconstructed face", "6.8 per nm², or 1/2 for each (1×1) cell of the unreconstructed face", "10.2 per nm², or 3/4 for each (1×1) cell of the unreconstructed face"], "about": "r²SCAN+rVV10, on the lowest structures that a search on learned potentials and DFT's relaxations found. A mean or a change counts from the starting surface. RPBE and rev-vdW-DF2 are single points on the r²SCAN+rVV10 structures and lattice, and of those only rev-vdW-DF2 has dispersion. The cell keeps the untreated lattice, so a modified layer can be strained. Energies have no zero-point, thermal or spin–orbit terms, and none is a barrier. Against measurements, r²SCAN+rVV10 overbound atoms on metals by a mean 12% of their bonds (28% for halogens), where RPBE erred by 5%, and its shifts of levels were off by 38%. Both missed our marks."}, {"for": ["13.6 per nm², or 1 for each (1×1) cell of the unreconstructed face"], "about": "r²SCAN+rVV10, on the lowest structures that a search on learned potentials and DFT's relaxations found. A mean or a change counts from the starting surface. RPBE and rev-vdW-DF2 are single points on the r²SCAN+rVV10 structures and lattice, and of those only rev-vdW-DF2 has dispersion. The cell keeps the untreated lattice, so a modified layer can be strained. Energies have no zero-point, thermal or spin–orbit terms, and none is a barrier. Against measurements, r²SCAN+rVV10 overbound atoms on metals by a mean 12% of their bonds (28% for halogens), where RPBE erred by 5%, and its shifts of levels were off by 38%. Both missed our marks. A rebuilt layer's shift of levels depends on the structure that its search ended in, which all the methods share. In 76 such layers a second search moved it by a mean 22% (0.24 eV) in r²SCAN+rVV10, and by up to 2 eV, with a change of sign. It moved 78 plain overlayers' shifts by a mean 4%, and seven of those by 0.05 to 0.5 eV."}], "members": [{"member": "0.9 per nm², or 1/16 for each (1×1) cell of the unreconstructed face", "r²SCAN+rVV10": -0.09, "RPBE": -0.08, "rev-vdW-DF2": -0.1}, {"member": "3.4 per nm², or 1/4 for each (1×1) cell of the unreconstructed face", "r²SCAN+rVV10": -0.37, "RPBE": -0.34, "rev-vdW-DF2": -0.41}, {"member": "6.8 per nm², or 1/2 for each (1×1) cell of the unreconstructed face", "r²SCAN+rVV10": -0.74, "RPBE": -0.67, "rev-vdW-DF2": -0.78}, {"member": "10.2 per nm², or 3/4 for each (1×1) cell of the unreconstructed face", "r²SCAN+rVV10": -0.48, "RPBE": -0.46, "rev-vdW-DF2": -0.55}, {"member": "13.6 per nm², or 1 for each (1×1) cell of the unreconstructed face", "r²SCAN+rVV10": -0.41, "RPBE": -0.37, "rev-vdW-DF2": -0.48}], "agreement": {"margin": 0.03, "all methods": {"on_each_member's_sign": {"agree": 5, "disagree": 0}, "on_each_pair's_order": {"agree": 9, "disagree": 0, "too_close_to_tell": 1}}, "RPBE against r²SCAN+rVV10": {"on_each_member's_sign": {"agree": 5, "disagree": 0}, "on_each_pair's_order": {"agree": 9, "disagree": 0, "too_close_to_tell": 1}, "mean_difference": 0.034, "mean_absolute_difference_as_percent_of_the_mean_size": 8.1, "mean_absolute_difference_in_changes_between_members_as_percent_of_their_mean_size": 9.9}, "rev-vdW-DF2 against r²SCAN+rVV10": {"on_each_member's_sign": {"agree": 5, "disagree": 0}, "on_each_pair's_order": {"agree": 10, "disagree": 0}, "mean_difference": -0.046, "mean_absolute_difference_as_percent_of_the_mean_size": 11.0, "mean_absolute_difference_in_changes_between_members_as_percent_of_their_mean_size": 10.6}}}, {"quantity": "the energy to take off Ir(g), in eV", "methods_and_checks": ["r²SCAN+rVV10. Each value is one local removal from the lowest structure that a search found, with ligands from within 5 Å. What stays behind was only relaxed, so a value is an upper bound, and can jump by several eV between members with the atom that was within reach and how well its hole heals. All the methods share those structures, so their agreement doesn't make such a jump a trend in etching. None has been checked against a measurement. RPBE and rev-vdW-DF2 are single points on the r²SCAN+rVV10 structures and lattice, and of those only rev-vdW-DF2 has dispersion. The cell keeps the untreated lattice, so a modified layer can be strained. Energies have no zero-point, thermal or spin–orbit terms, and none is a barrier."], "members": [{"member": "0.9 per nm², or 1/16 for each (1×1) cell of the unreconstructed face", "note": "Bonds cut: 8 Ir–Ir and 1 Ir–S.", "r²SCAN+rVV10": 8.34, "RPBE": 7.05, "rev-vdW-DF2": 8.42}, {"member": "3.4 per nm², or 1/4 for each (1×1) cell of the unreconstructed face", "note": "Bonds cut: 8 Ir–Ir and 1 Ir–S.", "r²SCAN+rVV10": 8.29, "RPBE": 6.99, "rev-vdW-DF2": 8.37}, {"member": "6.8 per nm², or 1/2 for each (1×1) cell of the unreconstructed face", "note": "Bonds cut: 8 Ir–Ir and 2 Ir–S.", "r²SCAN+rVV10": 8.36, "RPBE": 7.01, "rev-vdW-DF2": 8.39}, {"member": "10.2 per nm², or 3/4 for each (1×1) cell of the unreconstructed face", "note": "Bonds cut: 8 Ir–Ir and 2 Ir–S.", "r²SCAN+rVV10": 8.49, "RPBE": 7.13, "rev-vdW-DF2": 8.49}, {"member": "13.6 per nm², or 1 for each (1×1) cell of the unreconstructed face", "note": "Bonds cut: 7 Ir–Ir and 2 Ir–S.", "r²SCAN+rVV10": 7.76, "RPBE": 6.33, "rev-vdW-DF2": 7.79}], "agreement": {"margin": 0.03, "all methods": {"on_each_member's_sign": {"agree": 5, "disagree": 0}, "on_each_pair's_order": {"agree": 8, "disagree": 0, "too_close_to_tell": 2}}, "RPBE against r²SCAN+rVV10": {"on_each_member's_sign": {"agree": 5, "disagree": 0}, "on_each_pair's_order": {"agree": 8, "disagree": 0, "too_close_to_tell": 2}, "mean_difference": -1.35, "mean_absolute_difference_as_percent_of_the_mean_size": 16.3, "mean_absolute_difference_in_changes_between_members_as_percent_of_their_mean_size": 22.2}, "rev-vdW-DF2 against r²SCAN+rVV10": {"on_each_member's_sign": {"agree": 5, "disagree": 0}, "on_each_pair's_order": {"agree": 8, "disagree": 0, "too_close_to_tell": 2}, "mean_difference": 0.044, "mean_absolute_difference_as_percent_of_the_mean_size": 0.5, "mean_absolute_difference_in_changes_between_members_as_percent_of_their_mean_size": 13.7}}}]}